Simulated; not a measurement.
{"formula": "Nb5Al2C3", "space_group": "R-3m", "property": "orbital make-up of the electronic states", "method": {"name": "r²SCAN, with Löwdin's projections of the states", "program": "our DFT code", "known_error": "In our tests on 61 crystals, our DFT code and VASP agreed within 0.05 eV on a centre and 1 point on a share nine times in ten, but another choice of orbitals often changes a share by 10 to 60% of itself, and typically moves a centre by 0.1 eV, or by 0.3 for an early metal's d and 0.7 for a metal's p."}, "notes": ["Our DFT code projects the states on free atoms' orbitals, made orthogonal by Löwdin's method, and our own script averages over energy, so counts and shares are approximate.", "A shell's centre is the mean energy of the middle 80% of its filled states, over all its element's atoms, and its marks are the means around their 10% and 90% points. Its count includes its share of the bonds, so a formally empty shell has one too.", "Energies are from the Fermi level, and states are counted down to −17 eV. A shell may have gaps between its marks, so its centre is a mean and needn't be a level. Weight in a distant band can pull a mark far out, and the centre too.", "Densities of states are of both spins, and are converged to about 5%, except beside narrow peaks and in dips. Those at the Fermi level are averaged over about 0.1 eV, so beside a steep edge they take in its tail.", "The rest of the states lies in shells that aren't named, such as most elements' outer s, or in no orbital, as between the atoms. Most metals' empty p shells aren't projected on, so their neighbours' counts and shares take in part of that weight."], "values": {"filled_shells": {"Nb 4d": {"electrons_per_atom": 4.1, "centre_eV": -3.39, "lower_mark_eV": null, "upper_mark_eV": -0.8}, "Al 3p": {"electrons_per_atom": 2.1, "centre_eV": -3.01, "lower_mark_eV": -6.6, "upper_mark_eV": -1.4}, "C 2p": {"electrons_per_atom": 3.2, "centre_eV": -4.63, "lower_mark_eV": -6.2, "upper_mark_eV": -2.7}}, "states_at_the_fermi_level_per_eV_per_atom": 0.29, "mean_states_per_eV_per_atom_in_ranges_from_the_fermi_level": {"−1.5 to 0 eV": 0.35, "−0.3 to 0 eV": 0.32, "0 to 0.3 eV": 0.24, "0 to 1.5 eV": 0.49}, "shares_at_the_fermi_level_percent": {"Nb 4d": 81, "C 2p": 11, "Al 3p": 4, "the rest": 3}, "states_at_the_fermi_level_per_eV_per_atom_of_its_element": {"Nb 4d": 0.47, "Al 3p": 0.063, "C 2p": 0.11}}, "structure": {"cell": {"a": 3.11, "c": 49.724}, "sites": [["Nb", "3a", 0, 0, 0], ["Nb", "6c", 0, 0, 0.1917], ["Nb", "6c", 0, 0, 0.2817], ["Al", "6c", 0, 0, 0.0966], ["C", "3b", 0, 0, 0.5], ["C", "6c", 0, 0, 0.3599]], "relaxed_in": "r²SCAN", "starting_structure": "a calculated one, made by putting other elements into a structure from the Materials Project or the Crystallography Open Database and relaxing it with the learned potential PET-OMat"}, "ground_state": {"method": "r²SCAN", "program": "our DFT code", "energy_above_hull_meV_per_atom": 0, "magnetic_order": "none"}, "notes_on_the_results": {"notes": ["Part of Nb 4d lies far down, among the s bands, which pull its lower mark down to −8.1 eV, so that isn't given as a value.", "Within 1.5 eV of the Fermi level the density of states, per eV and atom and averaged over about 0.1 eV, is highest (0.84) at the upper end of that range. Within 1.5 eV of the Fermi level it is lowest (0.24) at +0.15 eV."]}, "run_times": {"this_property": ["Our DFT code, r²SCAN single point with density of states (10 atoms, 13×13×13 k-mesh, 24×24×24 k-mesh for the density of states): 44 s on 16 vCPUs (AMD EPYC)."]}}